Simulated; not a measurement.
{"fragment": "HI", "formula": "HI", "covered_by": "CH2CHCH2*, 3 in the cell, or 3.0 a nm²", "face": "Rh(111)", "about": "Part of a network of reactions for the thermal atomic layer deposition of Rh on itself. The slab was cut from the crystal at rev-vdW-DF2's lattice (a = 3.811 Å), and is 6.6 Å thick, with its lowest 50% of atoms held. In rev-vdW-DF2's tests of this slab with Cl, CO and an adatom, a finer k-mesh than the energies' moved an energy of adsorption by up to 0.01 eV (0.6%), a wider cell (where the site was the same) by 0.04 eV (2.1%), and more held layers by 0.06 eV (3.0%), where the percentages are of those energies' mean size. The clean slab has no moment in rev-vdW-DF2, but r²SCAN+rVV10 has a magnetic state that is 3 meV an atom lower, which isn't used.", "method": "Plane-wave PAW DFT in our DFT code. rev-vdW-DF2 made the structures and vibrations, from starts that learned potentials proposed, and r²SCAN+rVV10, optB88-vdW and RPBE are single points on those structures. optB88-vdW is close kin to rev-vdW-DF2, so their agreement shows little. RPBE has no dispersion, so it binds large fragments too weakly, to the slab and to each other. A star marks what is adsorbed. Energies are electronic, with no zero-point energy unless they say so. PET-MAD ran with D3 dispersion. The slab is Rh64, with its lowest 32 atoms held, in a cell of 1.01 nm² by 22.5 Å, with a dipole correction. Its k-mesh is 2×2 shifted for structures and 3×3 shifted for energies, which are extrapolated from a Gaussian smearing of 0.2 eV. Each energy had a search for lower electronic states. rev-vdW-DF2's also tested for a magnet, and the other methods have spin only where it found one. In a bond or a structure the slab's atoms are marked (s) and the layer's (l), and z is from the slab's highest atom under the layer alone. Atoms count as bonded within 1.22 times the sum of their covalent radii plus 0.1 Å, and hollows of different stacking aren't told apart. Wavenumbers are with the slab held still, so by the reduced mass the stretch of a bond to one of its atoms is too low, by up to about half where that atom is much the lighter. The layer is held still too, so the stretch of a heavy atom's bond to one of its light atoms can be several times too low. The layer's copies are spectators, and whatever the equation names is added to them. Every structure has that same count, which stay whole on the slab but are arranged anew, and its energy is taken against the layer alone, as its own search arranged it, which needn't be the lowest way. What is added can squeeze the spectators into the rest of a small cell, which can cost more than on a wide face at this coverage. Only a metal atom that is added, bare or in a complex, may bond to spectators, and not if one of its ligands is their like. Any other bond to one counts as another species, and so as another step. Whether such a layer would form, or last at a process's temperature, isn't tested here.", "the_layer_alone_in_rev-vdW-DF2": {"copies_by_their_bonds": {"C to 1 Rh (×3)": 3}}, "known_errors": ["Against 9 binding energies of H, O and small molecules on Ru, Rh and Ir, derived from measurements, the mean absolute error was 0.33 eV (29% of the mean size) in rev-vdW-DF2, 0.49 (43%) in r²SCAN+rVV10, 0.33 (29%) in optB88-vdW and 0.29 (25%) in RPBE. In rev-vdW-DF2, all of them were too strong. RPBE's error is mostly that of NH₃ and two alkanes, which it binds too weakly or not at all. In rev-vdW-DF2, 7 differences between them of over 0.2 eV (0.61 on average) were 25% off, and 100% had the right sign. So rev-vdW-DF2 missed our pass mark (0.2 eV and 25%, with differences under 50% off and 85% right in sign). Trends between faces are barely tested. No measured case had a halogen, a precursor or a large ligand, or was on Mo or a compound.", "That check is of clean faces. Among spectators only two values were checked, water's binding among O on Ru and CO's barrier to burning among O on Rh (with 0.44 of a layer, against the measured 0.5), and the mean absolute error was 0.18 eV (20% of the mean size) in rev-vdW-DF2, 0.33 (37%) in r²SCAN+rVV10, 0.18 (21%) in optB88-vdW and 0.27 (30%) in RPBE. These are too few for a pass.", "A lower arrangement may exist. A fragment that is no step's reactant has seldom had such a start.", "Of 161 random states and tops on covered faces, a search twice as long from another seed found one lower by over 0.1 eV for 29 (18%), by 1.12 eV at most, and only a higher one for 25. It found one for 1 of the 2 that had none.", "In 14 random cases with no spin in the narrower cells, VASP's r²SCAN+rVV10 gave the saddles' heights over their two ends within 0.008 eV of this program's on average (1.0% of their mean size), and 0.04 eV at worst."], "search": "The learned potential PET-MAD relaxed 72 starts, and then 32 changes to the lowest. One more had DFT's state on the clean face, held while the spectators settled. Some were set aside, as it broke up (37 starts). Another learned potential relaxed the lowest again. DFT relaxed 6 of the proposed structures.", "reaction": "HI(g) → HI*", "its_energy_eV": {"covered": {"rev-vdW-DF2": -0.63, "r²SCAN+rVV10": -0.77, "optB88-vdW": -0.63, "RPBE": 0.32, "range": "1.09 eV, 186% of their mean size (0.14 eV without RPBE)", "signs": "differ, but only by RPBE's"}, "clean": {"rev-vdW-DF2": -0.76, "r²SCAN+rVV10": -0.9, "optB88-vdW": -0.77, "RPBE": -0.15}}, "rise_from_the_clean_face_eV": {"rev-vdW-DF2": 0.13, "r²SCAN+rVV10": 0.12, "optB88-vdW": 0.13, "RPBE": 0.47, "range": "0.35 eV, 165% of their mean size (0.01 eV without RPBE)", "signs": "agree"}, "in_rev-vdW-DF2": {"bonded": "I to 3 Rh", "bonded_on_the_clean_face": "I to 1 Rh", "bonds_to_the_slab_Å": {"I1–Rh(s)": [2.65, 3.13, 3.16]}, "own_bonds_Å": {"I1–H2": 1.72}, "bader_charge_e": 0.05, "bader_charges_e": {"I1": 0.18, "H2": -0.12}, "work_function_eV": {"the_layer_alone": 4.13, "with_it": 4.06}, "wavenumbers_cm-1": "26 30 82 100 361 1627", "to_the_nearest_spectators_Å": ["I1–H(l) 3.42", "I1–H(l) 3.56", "I1–H(l) 3.65"], "structure_Å": "I1 0.00 0.00 2.31; H2 0.79 -1.06 3.41; Rh(s) -1.81 -0.48 -0.21; Rh(s) 0.90 -0.48 -0.14; Rh(s) -0.43 1.87 -0.21; H(l) 3.21 -1.17 2.40; H(l) -2.73 -2.27 2.44; H(l) -2.52 2.64 2.18"}, "doubts": ["Some of these results are doubtful; see the notes after them."], "notes_on_the_results": {"doubts": ["In rev-vdW-DF2 1 of 6 starts of HI* didn't stay as they were. The lowest of those became H* + I*, 1.10 eV below the given state, which may be short-lived.", "In rev-vdW-DF2 1 of 2 starts of HI* on the clean face didn't stay as they were. The lowest of those became H* + I*, 1.99 eV below the given state, which may be short-lived."]}, "run_times": ["a search for a fragment's layers with the learned potential PET-MAD (136 atoms): 3,012 s on 16 vCPUs (AMD EPYC).", "anneals by molecular dynamics, and relaxations with a learned potential, and not DFT (88 atoms): 107 s on one shared H100.", "relaxations with a learned potential, and not DFT, 2 runs (88 to 90 atoms): 1 to 2 s each on one shared H100.", "rev-vdW-DF2 relaxation of a slab in our DFT code, 11 runs (88 to 90 atoms): 81 to 332 s each on 16 vCPUs (AMD EPYC, Intel Xeon).", "rev-vdW-DF2 single point on a slab in our DFT code, with a search for lower electronic states, 5 runs (88 to 90 atoms): 24 to 422 s each on 16 vCPUs (AMD EPYC).", "a search for a fragment's poses with the learned potential PET-MAD (66 atoms): 242 s on 16 vCPUs (AMD EPYC).", "a search for a fragment's poses among spectators with the learned potential PET-MAD (90 atoms): 362 s on 16 vCPUs (Intel Xeon).", "a search for spectators' places around a held fragment with the learned potential PET-MAD (90 atoms): 155 s on 16 vCPUs (Intel Xeon).", "r²SCAN+rVV10 single point on a slab in our DFT code, with a search for lower electronic states, 2 runs (88 to 90 atoms): 127 to 440 s each on 16 vCPUs (AMD EPYC, Intel Xeon).", "optB88-vdW single point on a slab in our DFT code, with a search for lower electronic states, 2 runs (88 to 90 atoms): 74 to 85 s each on 16 vCPUs (AMD EPYC).", "RPBE single point on a slab in our DFT code, with a search for lower electronic states, 2 runs (88 to 90 atoms): 41 to 64 s each on 16 vCPUs (AMD EPYC).", "rev-vdW-DF2 force constants of an adsorbate by finite differences in our DFT code (90 atoms): 181 s on 16 vCPUs (Intel Xeon)."]}